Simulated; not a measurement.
{"formula": "RhPt7Cu4", "space_group": "P-3m1", "property": "relaxed structure and formation energy", "method": {"name": "r²SCAN", "program": "dft", "known_error": "On alloys and other crystals with few anions or none in our tests, it missed measured formation enthalpies by 0.05 eV per atom and volumes by 1.5% on average. Its competing phases and elements may have used any of our builds. Put on one zero, their energies agreed within 0.13 meV per atom in nine of ten, but about one magnetic run in fifty ended in another state."}, "notes": ["A learned potential took the relaxation's first steps, and DFT finished it. No distortion of lower symmetry was looked for, except any that an order of spins or orbitals brings, so the crystal may be unstable against one.", "The values with spin–orbit coupling rest on a further run, with no atom moved and the spins started along c. All the others leave it out.", "The hull is built from a list of measured and predicted phases of these elements, in the same method. Most of those were relaxed by a learned potential and then loosely by DFT, which in a few left the potential's cell as it was.", "In our tests the cohesive energies of 22 transition metals missed by 0.4 eV per atom on average, and a compound carries its elements' errors in proportion.", "The states at the Fermi level are averaged over about 0.1 eV.", "A label such as Pt1 counts that element's sites, in the structure's order.", "The formation energy is relative to fcc Rh, fcc Pt and fcc Cu.", "Our list of phases has no other structure of this formula, so none was compared.", "The magnetic orders were compared without spin–orbit coupling, which is strong on Rh, and can change which is lowest.", "r²SCAN can give a metal moments that are too large, or that the real one lacks, and can choose the wrong order."], "structure": {"cell": {"a": 2.722, "c": 26.304}, "sites": [["Rh", "1a", 0, 0, 0], ["Pt", "1b", 0, 0, 0.5], ["Pt", "2c", 0, 0, 0.2468], ["Pt", "2d", "1/3", "2/3", 0.0863], ["Pt", "2d", "1/3", "2/3", 0.3391], ["Cu", "2d", "1/3", "2/3", 0.5809], ["Cu", "2d", "1/3", "2/3", 0.8332]], "relaxed_in": "r²SCAN", "before_relaxation": {"source": "a calculated one from the Alexandria database", "space_group": "P-3m1", "cell": {"a": 2.749, "c": 26.577}, "sites": [["Rh", "1a", 0, 0, 0], ["Pt", "1b", 0, 0, 0.5], ["Pt", "2c", 0, 0, 0.2469], ["Pt", "2d", "1/3", "2/3", 0.0859], ["Pt", "2d", "1/3", "2/3", 0.3385], ["Cu", "2d", "1/3", "2/3", 0.5811], ["Cu", "2d", "1/3", "2/3", 0.8335]]}}, "values": {"formation_energy_eV_per_atom": -0.118, "energy_above_hull_meV_per_atom": 31, "cohesive_energy_eV_per_atom": 5.18, "band_gap_eV": 0.0, "states_at_fermi_level_per_eV_per_atom": 0.91, "unenhanced_sommerfeld_coefficient_mJ_per_K2_per_mol_of_atoms": 2.14, "density_g_per_cm3": 16.94, "volume_Å3_per_atom": 14.07, "magnetic_order": "ferromagnetic", "kind_of_order_is_decided_in_this_method": true, "net_moment_μB_per_formula_unit": 1.11, "formation_energy_with_spin_orbit_eV_per_atom": -0.112, "band_gap_with_spin_orbit_eV": 0.0, "states_at_fermi_level_with_spin_orbit_per_eV_per_atom": 0.87, "dimensions_of_bonding": 3, "is_polar": false, "nearest_neighbours_Å": {"Pt–Cu": 2.63, "Rh–Rh": 2.72}, "neighbours": {"Rh": "6 Rh at 2.72 Å and 6 Pt at 2.76 Å [cuboctahedron]", "Pt1": "6 Cu at 2.65 Å and 6 Pt at 2.72 Å [cuboctahedron]", "Pt2 and Pt4": "3 Cu at 2.63 Å and 9 Pt at 2.72 to 2.89 Å [cuboctahedron]", "Pt3": "3 Cu at 2.64 Å, 6 Pt at 2.72 Å and 3 Rh at 2.76 Å [cuboctahedron]", "Cu1 and Cu2": "6 Pt at 2.63 to 2.65 Å and 6 Cu at 2.72 Å [cuboctahedron]"}, "lowest_mixture_of_other_formulas": [{"formula": "Pt3Cu", "space_group": "Cmmm", "share_of_atoms": 0.333, "formation_energy_eV_per_atom": -0.141, "structure_is_from": "Alexandria"}, {"formula": "PtCu", "space_group": "R-3m", "share_of_atoms": 0.333, "formation_energy_eV_per_atom": -0.184, "structure_is_from": "the Materials Project"}, {"formula": "RhPt2Cu", "space_group": "Cmmm", "share_of_atoms": 0.333, "formation_energy_eV_per_atom": -0.12, "structure_is_from": "Alexandria"}], "energy_above_that_mixture_meV_per_atom": 31}, "run_times": {"relaxation_and_ground_state": ["The learned potential PET-MAD, first guess at the structure, which DFT may not use (12 atoms): 15 s on 4 vCPUs (AMD EPYC).", "r²SCAN single point, 5 runs (12 atoms): from 14 s (81 k-points, spin-polarised) to 37 s (338 k-points, spin-polarised, light settings) on 4 vCPUs, summing to 2.0 min.", "r²SCAN single point, 10 runs: from 11 s (12 atoms, 392 k-points, spin-polarised, light settings) to 2.6 min (48 atoms, 96 k-points, spin-polarised, light settings) on 16 vCPUs, summing to 6.4 min.", "r²SCAN single point (48 atoms, 200 k-points, spin-polarised): 3.4 min on 32 vCPUs (AMD EPYC).", "r²SCAN relaxation, 7 runs: from 12 s (12 atoms, 392 k-points, 4 steps) to 8.6 min (48 atoms, 200 k-points, spin-polarised, 4 steps) on 16 vCPUs, summing to 11 min.", "r²SCAN single point, 3 runs (spin-polarised, light settings): from 1.7 min (24 atoms, 196 k-points) to 5.2 min (48 atoms, 96 k-points) on 16 vCPUs (AMD EPYC), summing to 8.7 min.", "r²SCAN single point with band energies (12 atoms, 800 k-points, bands at 122 k-points, spin-polarised): 26 s on 16 vCPUs (AMD EPYC).", "r²SCAN single point with density of states (12 atoms, 144 k-points, 1,152-point k-mesh for the density of states, spin-polarised): 17 s on 16 vCPUs (AMD EPYC).", "r²SCAN+SOC single point with density of states (12 atoms, 144 k-points, 1,152-point k-mesh for the density of states): 48 s on 16 vCPUs (AMD EPYC).", "Together these used 9.3 vCPU-hours."]}}